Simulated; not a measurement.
{"formula": "CsYP2Se5S2", "space_group": "C2", "property": "spin–orbit splittings at the band edges", "method": {"name": "r²SCAN with spin–orbit coupling", "program": "dft", "known_error": "In our tests on 11 semiconductors with no atom heavier than tellurium, r²SCAN's split-off energies were typically 5% under the measured ones (in Carrier and Wei, arXiv:cond-mat/0403409), while its gaps are usually too narrow, and its spin splittings have had only one test against measurement (Sakano et al., arXiv:1205.3005)."}, "notes": ["The bands, and so the gap, were made self-consistent with spin–orbit coupling, with no atom moved.", "Coordinates of k are in the reciprocal axes of the conventional cell.", "The remaining notes are on the crystal's structure and ground state.", "The gap in r²SCAN+rVV10 is typically 20 to 30% too narrow, by our tests."], "caution": "The crystal's structure or ground state is in some doubt; see the notes after the results.", "values": {"r²SCAN_gap_without_the_coupling_eV": 1.8, "r²SCAN_gap_with_the_coupling_eV": 1.79, "valence_top_at": "near k = (0, 0, 0.02)", "conduction_bottom_at": "near k = (0, 0, 0.02)", "valence_spin_splitting_meV": 7, "valence_spin_splitting_coefficient_α_eV_Å": 0.12, "conduction_spin_splitting_meV": 7, "conduction_spin_splitting_coefficient_α_eV_Å": 0.32}, "structure": {"cell": {"a": 9.239, "b": 10.48, "c": 6.805, "beta": 97.09}, "sites": [["Cs", "2a", 0, 0, 0], ["Y", "2b", 0, 0.6429, 0.5], ["P", "4c", 0.1919, 0.2874, 0.6022], ["Se", "2b", 0, 0.1523, 0.5], ["Se", "4c", 0.1166, 0.4474, 0.7667], ["Se", "4c", 0.1752, 0.6652, 0.1855], ["S", "4c", 0.2035, 0.8242, 0.6348]], "relaxed_in": "r²SCAN+rVV10", "starting_structure": "a calculated one from the Open Quantum Materials Database"}, "ground_state": {"method": "r²SCAN+rVV10", "program": "dft", "energy_above_hull_meV_per_atom": 38, "magnetic_order": "none"}, "notes_on_the_results": {"notes": ["Without the coupling, neither edge is a threefold level that lies clear of the other bands, so no split-off energy is given.", "Spins at the valence edge: the band's two branches lie 7.1 meV apart. The edge lies 0.039 Å⁻¹ from Γ, where time reversal makes them meet, and 1.4 meV higher than the band there. Near Γ they part by 2αk, with a linear coefficient α of 0.12 eV Å along [1 0 −2], under 0.05 along [0 1 0], and next to nothing at right angles to both. The spins keep mostly to one axis, roughly along [1 0 1]. Their component along it makes up 91% of their squared length, with each direction of k weighted by its splitting squared. Rashba's pattern makes up 42% of the spins' squared length, with the same weights.", "Spins at the conduction edge: the band's two branches lie 7.1 meV apart. The edge lies 0.019 Å⁻¹ from Γ, where time reversal makes them meet, and 2.0 meV lower than the band there. Near Γ they part by 2αk, with a linear coefficient α of 0.32 eV Å roughly along [1 0 1] and next to nothing across it. The edge's offset is partly in a direction with less splitting, and parts the levels only as 0.011 Å⁻¹ would at the largest α. The spins keep mostly to one axis, roughly along [1 0 −2]. Their component along it makes up 100% of their squared length, with each direction of k weighted by its splitting squared. Rashba's pattern makes up 47% of the spins' squared length, with the same weights.", "The remaining notes are on the crystal's structure and ground state.", "The crystal's relaxation moved far from the starting structure."]}, "run_times": {"this_property": ["r²SCAN single point, 2 runs (11 atoms): 15 s (36 k-points) and 35 s (120 k-points) on 4 vCPUs (Intel Xeon).", "r²SCAN single point with band energies (11 atoms, 36 k-points, bands at 75 k-points): 7 s on 16 vCPUs (AMD EPYC).", "r²SCAN single point with band energies (11 atoms, 36 k-points, bands at 5 k-points): 16 s on 4 vCPUs (Intel Xeon).", "r²SCAN+SOC single point with band energies (11 atoms, 36 k-points, with a search for the band edges over many further k-points): 69 s on 16 vCPUs (Intel Xeon).", "Together these used 25 vCPU-minutes."]}}